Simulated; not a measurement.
{"formula": "NiIn", "space_group": "P6/mmm", "property": "plasma frequency and Fermi velocity", "method": {"name": "r²SCAN", "program": "The DFT code and BoltzTraP2 26.3.1", "known_error": "In our tests on 28 metals, its plasma frequencies missed the measured ones by 13% in the median and were mostly too high, most of all in the magnets Fe and FeSn, at 1.7 and 2.6 times the measured."}, "notes": ["BoltzTraP2 interpolated the bands from 168 irreducible k-points. The sums over the Fermi surface are at 300 K, without spin–orbit coupling. The plasma frequency is Drude's, unscreened. All electrons are taken to have one mean free path λ, which isn't calculated. Correlations that make electrons heavier are left out."], "caution": "The crystal's structure or ground state is in some doubt; see the notes after the results.", "structure": {"cell": {"a": 5.222, "c": 4.323}, "sites": [["Ni", "3f", 0.5, 0, 0], ["In", "1a", 0, 0, 0], ["In", "2d", "1/3", "2/3", 0.5]], "relaxed_in": "r²SCAN", "starting_structure": "a calculated one from the Materials Project"}, "values": {"plasma_frequency_eV": 5.15, "rms_fermi_velocity_1e5_m_per_s": 6.48, "resistivity_times_mean_free_path_1e-16_ohm_m2": 13.3, "lowest_plasma_frequency_eV": 2.97, "highest_plasma_frequency_eV": 7.87, "resistivity_times_mean_free_path_along_best_axis_1e-16_ohm_m2": 6.09, "resistivity_times_mean_free_path_along_worst_axis_1e-16_ohm_m2": 32.6}, "ground_state": {"method": "r²SCAN", "program": "dft", "energy_above_hull_meV_per_atom": 0, "magnetic_order": "none"}, "notes_on_the_results": {"notes": ["The plasma frequency is 2.97 eV in the ab plane and 7.87 along c, with a root mean square of 5.15.", "The resistivity times λ is 32.6 × 10⁻¹⁶ Ω m² in the ab plane and 6.09 along c, with a harmonic mean of 13.3.", "The remaining notes are on the crystal's structure and ground state.", "Learned potentials relaxed some other structures of this formula and put them higher, and DFT didn't calculate them, so one may still be lower."]}, "run_times": {"this_property": ["r²SCAN single point with band energies, 3 runs (6 atoms, 576 k-points): from 13 s (bands at 320 k-points) to 22 s (bands at 168 k-points) on 4 vCPUs, summing to 50 s.", "BoltzTraP2, band interpolation and Boltzmann transport, 2 runs (6 atoms, 5 bands): 8 s (72 irreducible k-points) and 8 s (168 irreducible k-points) on 4 vCPUs (AMD EPYC).", "Together these used 4.4 vCPU-minutes."]}}